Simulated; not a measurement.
{"formula": "Rb2AgAsCl6", "space_group": "Fm-3m", "property": "orbital make-up of the electronic states", "method": {"name": "r²SCAN+rVV10, with Löwdin's projections of the states", "program": "our DFT code", "known_error": "In our tests on 61 crystals, our DFT code and VASP agreed within 0.05 eV on a centre and 1 point on a share nine times in ten, but another choice of orbitals often changes a share by 10 to 60% of itself, and typically moves a centre by 0.1 eV, or by 0.3 for an early metal's d and 0.7 for a metal's p."}, "notes": ["Our DFT code projects the states on free atoms' orbitals, made orthogonal by Löwdin's method, and our own script averages over energy, so counts and shares are approximate.", "A shell's centre is the mean energy of the middle 80% of its filled states, over all its element's atoms, and its marks are the means around their 10% and 90% points. Its count includes its share of the bonds, so a formally empty shell has one too.", "Energies are from the valence-band top, and states are counted down to −12 eV, or −17 for Rb 4p, As 4s, As 4p and Cl 3p. A shell may have gaps between its marks, so its centre is a mean and needn't be a level. Weight in a distant band can pull a mark far out, and the centre too.", "The shares of the highest filled and the lowest empty state are means over any states that are degenerate with them. Those within 0.3 eV can differ, since a flatter band nearby can outweigh that state.", "The rest of the states lies in shells that aren't named, such as most elements' outer s, or in no orbital, as between the atoms. At the lowest empty state it is so large that the named shells are a poor description. Most metals' empty p shells aren't projected on, so their neighbours' counts and shares take in part of that weight.", "These states are calculated without spin–orbit coupling, which would split Rb 4p.", "The remaining notes are on the crystal's structure and ground state.", "r²SCAN+rVV10 puts Cu's and Ag's filled d levels too high, so such a compound's gap is typically 1 to 2 eV too narrow, and can close."], "values": {"filled_shells": {"Rb 4p": {"electrons_per_atom": 6.0, "centre_eV": -10.53, "lower_mark_eV": -10.6, "upper_mark_eV": -10.5}, "Ag 4d": {"electrons_per_atom": 9.8, "centre_eV": -3.0, "lower_mark_eV": -4.5, "upper_mark_eV": -1.6}, "As 4s": {"electrons_per_atom": 2.0, "centre_eV": -10.16, "lower_mark_eV": -16.3, "upper_mark_eV": -1.6}, "As 4p": {"electrons_per_atom": 2.2, "centre_eV": null, "lower_mark_eV": null, "upper_mark_eV": -2.5}, "Cl 3p": {"electrons_per_atom": 5.5, "centre_eV": -3.23, "lower_mark_eV": -5.4, "upper_mark_eV": -2.0}}, "shares_within_0.3_eV_of_the_valence_band_top_percent": {"Cl 3p": 58, "Ag 4d": 26, "As 4s": 13, "As 4p": 1, "the rest": 2}, "shares_within_0.3_eV_of_the_conduction_band_bottom_percent": {"As 4p": 51, "Cl 3p": 11, "the rest": 38}, "shares_of_the_highest_filled_state_percent": {"Cl 3p": 59, "Ag 4d": 27, "As 4s": 13, "the rest": 1}, "shares_of_the_lowest_empty_state_percent": {"As 4p": 51, "Cl 3p": 7, "the rest": 41}}, "structure": {"cell": {"a": 10.244}, "sites": [["Rb", "8c", 0.25, 0.25, 0.25], ["Ag", "4a", 0, 0, 0], ["As", "4b", 0.5, 0.5, 0.5], ["Cl", "24e", 0.2572, 0, 0]], "relaxed_in": "r²SCAN+rVV10", "starting_structure": "a calculated one from the Open Quantum Materials Database"}, "ground_state": {"method": "r²SCAN+rVV10", "program": "our DFT code", "energy_above_hull_meV_per_atom": 8, "magnetic_order": "none"}, "notes_on_the_results": {"notes": ["Part of As 4p lies far down, among the s bands, which pull its lower mark down to −15.7 eV, and can pull its centre too, which comes out at −6.59 eV, so neither is given as a value.", "The highest energy at which Rb 4p holds most of the states is −10.45 eV, and the next band begins 4.20 eV above that."]}, "run_times": {"this_property": ["Our DFT code, r²SCAN+rVV10 single point with density of states (10 atoms, 5×5×5 k-mesh, 10×10×10 k-mesh for the density of states): 13 s on 16 vCPUs (Intel Xeon)."]}}